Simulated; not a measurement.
{"material": "amorphous Zr₀.₇Tb₀.₃O₁.₁₃N₀.₄₈ on GaN", "family": "amorphous insulators on GaN and silicon carbide", "design": {"channel": "GaN", "host": "Zr", "guest": "Tb", "share": 0.3, "nitrogen": 0.3}, "what": "one periodic stack of amorphous Zr₀.₇Tb₀.₃O₁.₁₃N₀.₄₈ and GaN(0001), with two interfaces", "formula": "Ga120Tb12Zr28H18N142O50", "method": "Quenched from the melt with the learned potential PET-MAD, and partly relaxed in r²SCAN (our DFT code) with the channel's inner planes held. The barriers use this stack's line-up, HSE06 edges for the channel, and dielectric-dependent PBE0 edges for the vibrating glass. The channel is two mirrored halves, whose backs are capped with hydrogen and face each other across a gap.", "check_against_measurements": {"summary": "Barriers for holes were compared with 18 photoemission values from three groups, mostly of simple oxides on GaN. A change of insulator within one group's values was 0.63 eV off, against 1.03 eV for predicting no change, but among the metal oxides alone it was hardly better than predicting no change. Barriers for electrons failed the same check (1.6 eV off, no better than no change), and oxynitrides, the interface's own dipole and the other properties are unchecked.", "properties": {"barrier for holes": {"bar": "missed, with an error in a change of 0.63 eV, where 0.5 was allowed and predicting no change gives 1.03", "least_change_taken_as_resolved": "0.65 eV"}}, "failed": {"barrier for electrons": "an error in a change of 1.63 eV, against a bar of 0.50 and 1.60 for predicting no change"}}, "known_limit": "Against 12 measured cases on GaN and SiC, ten of this method's conduction edges were within about 0.8 eV, as often high as low. MgO's was about 3 eV too low, and that of an oxide of Al and Ti 1.5 eV too high. So a change in the barrier for electrons between insulators was no better than predicting none. Where our DFT code holds a lanthanide's 4f shell in the core, it uses pslibrary's PAW files with an added f projector. That projector was set by agreement with VASP, so a repeat in VASP isn't wholly independent.", "caveats": ["The learned potential treated Tb as Y. DFT has Tb with its 4f shell in the core, so the edges leave out any 4f levels.", "By our own rule, a cell is partly crystallised if its cations' strongest Bragg peak is over half a perfect crystal's. Glassy ones have 0.15 to 0.4 of it, and some lie between.", "The hybrid's gaps of these glasses can miss those of real films by about 2 eV either way. Silica's is 9.9 eV against a measured 8.9 (Afanas'ev and Stesmans, 2000), and MgO's barriers on GaN are 2.3 eV for holes and 0.1 for electrons, against a measured 1.2 and 2.8 (Supardan and colleagues, 2019)."], "against_photoemission": "This very pair wasn't compared. In the check's ZrO₂ on GaN, the insulator's conduction edge over the channel's valence edge is 0.32 eV below one group's measured value, and the barrier for holes is 0.75 eV above one group's measured value. Nitrogen moves the valence edge, and this design may miss by another amount.", "quench_ps": 13.8, "partly_crystallised": false, "strongest_bragg_peak_of_the_cations": 0.391, "barriers_ev": {"electrons": 0.708, "holes": 0.167}, "r2scan_gap_at_one_k_point_ev": 2.231, "largest_force_left_ev_angstrom": 0.103, "structure_from_learned_potential": {"lattice_angstrom": [[9.567, 5.524, 0.0], [-9.567, 5.524, 0.0], [0.0, 0.0, 45.179]], "sites_fractional": [["Ga", 0.9979, 0.4984, 0.6233], ["Ga", 0.1622, 0.8317, 0.6221], ["Ga", 0.9948, 0.0003, 0.6201], ["Ga", 0.1712, 0.3296, 0.6209], ["Ga", 0.3307, 0.6662, 0.6214], ["Ga", 0.3275, 0.1618, 0.6207], ["Ga", 0.4993, 0.5042, 0.6205], ["Ga", 0.667, 0.835, 0.62], ["Ga", 0.4932, 0.9941, 0.6193], ["Ga", 0.6556, 0.328, 0.6222], ["Ga", 0.828, 0.6626, 0.6195], ["Ga", 0.8261, 0.1662, 0.6216], ["N", 0.1624, 0.6656, 0.6077], ["N", 0.3269, 0.9954, 0.6065], ["N", 0.1627, 0.1624, 0.6059], ["N", 0.3322, 0.5019, 0.6066], ["N", 0.4978, 0.8297, 0.6067], ["N", 0.4929, 0.3329, 0.607], ["N", 0.6657, 0.6679, 0.6058], ["N", 0.8305, 0.0021, 0.606], ["N", 0.659, 0.1644, 0.6063], ["N", 0.8286, 0.4934, 0.6082], ["N", 0.9964, 0.8318, 0.6075], ["N", 0.0004, 0.3327, 0.6089], ["Ga", 0.1659, 0.6664, 0.5641], ["Ga", 0.3322, 0.9994, 0.5634], ["Ga", 0.1665, 0.1664, 0.5631], ["Ga", 0.3333, 0.5004, 0.5636], ["Ga", 0.4997, 0.8325, 0.5634], ["Ga", 0.4993, 0.3333, 0.5638], ["Ga", 0.6665, 0.6669, 0.563], ["Ga", 0.8331, 0.0006, 0.5633], ["Ga", 0.666, 0.1668, 0.5635], ["Ga", 0.8329, 0.4984, 0.5642], ["Ga", 0.0002, 0.8336, 0.5638], ["Ga", 0.0001, 0.3333, 0.5646], ["N", 0.0, 0.5, 0.5494], ["N", 0.1667, 0.8333, 0.5494], ["N", 0.0, 0.0, 0.5494], ["N", 0.1667, 0.3333, 0.5494], ["N", 0.3333, 0.6667, 0.5494], ["N", 0.3333, 0.1667, 0.5494], ["N", 0.5, 0.5, 0.5494], ["N", 0.6667, 0.8333, 0.5494], ["N", 0.5, 0.0, 0.5494], ["N", 0.6667, 0.3333, 0.5494], ["N", 0.8333, 0.6667, 0.5494], ["N", 0.8333, 0.1667, 0.5494], ["Ga", 0.0, 0.5, 0.5061], ["Ga", 0.1667, 0.8333, 0.5061], ["Ga", 0.0, 0.0, 0.5061], ["Ga", 0.1667, 0.3333, 0.5061], ["Ga", 0.3333, 0.6667, 0.5061], ["Ga", 0.3333, 0.1667, 0.5061], ["Ga", 0.5, 0.5, 0.5061], ["Ga", 0.6667, 0.8333, 0.5061], ["Ga", 0.5, 0.0, 0.5061], ["Ga", 0.6667, 0.3333, 0.5061], ["Ga", 0.8333, 0.6667, 0.5061], ["Ga", 0.8333, 0.1667, 0.5061], ["N", 0.1667, 0.6667, 0.4919], ["N", 0.3333, 1.0, 0.4919], ["N", 0.1667, 0.1667, 0.4919], ["N", 0.3333, 0.5, 0.4919], ["N", 0.5, 0.8333, 0.4919], ["N", 0.5, 0.3333, 0.4919], ["N", 0.6667, 0.6667, 0.4919], ["N", 0.8333, 1.0, 0.4919], ["N", 0.6667, 0.1667, 0.4919], ["N", 0.8333, 0.5, 0.4919], ["N", 0.0, 0.8333, 0.4919], ["N", 1.0, 0.3333, 0.4919], ["Ga", 0.1667, 0.6667, 0.4486], ["Ga", 0.3333, 1.0, 0.4486], ["Ga", 0.1667, 0.1667, 0.4486], ["Ga", 0.3333, 0.5, 0.4486], ["Ga", 0.5, 0.8333, 0.4486], ["Ga", 0.5, 0.3333, 0.4486], ["Ga", 0.6667, 0.6667, 0.4486], ["Ga", 0.8333, 1.0, 0.4486], ["Ga", 0.6667, 0.1667, 0.4486], ["Ga", 0.8333, 0.5, 0.4486], ["Ga", 0.0, 0.8333, 0.4486], ["Ga", 1.0, 0.3333, 0.4486], ["N", 0.0, 0.5, 0.4344], ["N", 0.1667, 0.8333, 0.4344], ["N", 0.0, 0.0, 0.4344], ["N", 0.1667, 0.3333, 0.4344], ["N", 0.3333, 0.6667, 0.4344], ["N", 0.3333, 0.1667, 0.4344], ["N", 0.5, 0.5, 0.4344], ["N", 0.6667, 0.8333, 0.4344], ["N", 0.5, 0.0, 0.4344], ["N", 0.6667, 0.3333, 0.4344], ["N", 0.8333, 0.6667, 0.4344], ["N", 0.8333, 0.1667, 0.4344], ["Ga", 0.0, 0.5, 0.3911], ["Ga", 0.1667, 0.8333, 0.3911], ["Ga", 0.0, 0.0, 0.3911], ["Ga", 0.1667, 0.3333, 0.3911], ["Ga", 0.3333, 0.6667, 0.3911], ["Ga", 0.3333, 0.1667, 0.3911], ["Ga", 0.5, 0.5, 0.3911], ["Ga", 0.6667, 0.8333, 0.3911], ["Ga", 0.5, 0.0, 0.3911], ["Ga", 0.6667, 0.3333, 0.3911], ["Ga", 0.8333, 0.6667, 0.3911], ["Ga", 0.8333, 0.1667, 0.3911], ["N", 0.1667, 0.6667, 0.3769], ["N", 0.3333, 1.0, 0.3769], ["N", 0.1667, 0.1667, 0.3769], ["N", 0.3333, 0.5, 0.3769], ["N", 0.5, 0.8333, 0.3769], ["N", 0.5, 0.3333, 0.3769], ["N", 0.6667, 0.6667, 0.3769], ["N", 0.8333, 1.0, 0.3769], ["N", 0.6667, 0.1667, 0.3769], ["N", 0.8333, 0.5, 0.3769], ["N", 0.0, 0.8333, 0.3769], ["N", 1.0, 0.3333, 0.3769], ["H", 0.3333, 1.0, 0.3543], ["H", 0.1667, 0.1667, 0.3543], ["H", 0.3333, 0.5, 0.3543], ["H", 0.5, 0.8333, 0.3543], ["H", 0.6667, 0.6667, 0.3543], ["H", 0.6667, 0.1667, 0.3543], ["H", 0.8333, 0.5, 0.3543], ["H", 0.0, 0.8333, 0.3543], ["H", 1.0, 0.3333, 0.3543], ["Ga", 0.0028, 0.5057, 0.0078], ["Ga", 0.1701, 0.8407, 0.9996], ["Ga", 0.0047, 0.0071, 0.0015], ["Ga", 0.1713, 0.3405, 0.9981], ["Ga", 0.3455, 0.6733, 0.9987], ["Ga", 0.3369, 0.1748, 0.0009], ["Ga", 0.5107, 0.5089, 0.9998], ["Ga", 0.6769, 0.8426, 0.9993], ["Ga", 0.5017, 0.0008, 0.9986], ["Ga", 0.6673, 0.3342, 0.0013], ["Ga", 0.8428, 0.6749, 0.9989], ["Ga", 0.8375, 0.1708, 0.9971], ["N", 0.1738, 0.6726, 0.013], ["N", 0.3385, 0.0066, 0.0137], ["N", 0.1706, 0.1757, 0.0147], ["N", 0.3404, 0.5056, 0.0134], ["N", 0.5072, 0.8396, 0.0142], ["N", 0.5047, 0.3402, 0.0145], ["N", 0.6751, 0.6733, 0.0138], ["N", 0.84, 0.0105, 0.0148], ["N", 0.6702, 0.1678, 0.0131], ["N", 0.8339, 0.5019, 0.0151], ["N", 0.0057, 0.8398, 0.0146], ["N", 0.0025, 0.3369, 0.0136], ["Ga", 0.1699, 0.6696, 0.0579], ["Ga", 0.3349, 0.0014, 0.0571], ["Ga", 0.1672, 0.1679, 0.0575], ["Ga", 0.3343, 0.5007, 0.0569], ["Ga", 0.5017, 0.8347, 0.0571], ["Ga", 0.5002, 0.3345, 0.0577], ["Ga", 0.6677, 0.6678, 0.0571], ["Ga", 0.834, 0.0013, 0.0575], ["Ga", 0.6674, 0.1659, 0.0569], ["Ga", 0.8315, 0.5002, 0.0586], ["Ga", 0.0004, 0.834, 0.0575], ["Ga", 1.0, 0.331, 0.0578], ["N", 0.0, 0.5, 0.0717], ["N", 0.1667, 0.8333, 0.0717], ["N", 0.0, 0.0, 0.0717], ["N", 0.1667, 0.3333, 0.0717], ["N", 0.3333, 0.6667, 0.0717], ["N", 0.3333, 0.1667, 0.0717], ["N", 0.5, 0.5, 0.0717], ["N", 0.6667, 0.8333, 0.0717], ["N", 0.5, 0.0, 0.0717], ["N", 0.6667, 0.3333, 0.0717], ["N", 0.8333, 0.6667, 0.0717], ["N", 0.8333, 0.1667, 0.0717], ["Ga", 0.0, 0.5, 0.115], ["Ga", 0.1667, 0.8333, 0.115], ["Ga", 0.0, 0.0, 0.115], ["Ga", 0.1667, 0.3333, 0.115], ["Ga", 0.3333, 0.6667, 0.115], ["Ga", 0.3333, 0.1667, 0.115], ["Ga", 0.5, 0.5, 0.115], ["Ga", 0.6667, 0.8333, 0.115], ["Ga", 0.5, 0.0, 0.115], ["Ga", 0.6667, 0.3333, 0.115], ["Ga", 0.8333, 0.6667, 0.115], ["Ga", 0.8333, 0.1667, 0.115], ["N", 0.1667, 0.6667, 0.1291], ["N", 0.3333, 1.0, 0.1291], ["N", 0.1667, 0.1667, 0.1291], ["N", 0.3333, 0.5, 0.1291], ["N", 0.5, 0.8333, 0.1291], ["N", 0.5, 0.3333, 0.1291], ["N", 0.6667, 0.6667, 0.1291], ["N", 0.8333, 1.0, 0.1291], ["N", 0.6667, 0.1667, 0.1291], ["N", 0.8333, 0.5, 0.1291], ["N", 0.0, 0.8333, 0.1291], ["N", 1.0, 0.3333, 0.1291], ["Ga", 0.1667, 0.6667, 0.1725], ["Ga", 0.3333, 1.0, 0.1725], ["Ga", 0.1667, 0.1667, 0.1725], ["Ga", 0.3333, 0.5, 0.1725], ["Ga", 0.5, 0.8333, 0.1725], ["Ga", 0.5, 0.3333, 0.1725], ["Ga", 0.6667, 0.6667, 0.1725], ["Ga", 0.8333, 1.0, 0.1725], ["Ga", 0.6667, 0.1667, 0.1725], ["Ga", 0.8333, 0.5, 0.1725], ["Ga", 0.0, 0.8333, 0.1725], ["Ga", 1.0, 0.3333, 0.1725], ["N", 0.0, 0.5, 0.1866], ["N", 0.1667, 0.8333, 0.1866], ["N", 0.0, 0.0, 0.1866], ["N", 0.1667, 0.3333, 0.1866], ["N", 0.3333, 0.6667, 0.1866], ["N", 0.3333, 0.1667, 0.1866], ["N", 0.5, 0.5, 0.1866], ["N", 0.6667, 0.8333, 0.1866], ["N", 0.5, 0.0, 0.1866], ["N", 0.6667, 0.3333, 0.1866], ["N", 0.8333, 0.6667, 0.1866], ["N", 0.8333, 0.1667, 0.1866], ["Ga", 0.0, 0.5, 0.2299], ["Ga", 0.1667, 0.8333, 0.2299], ["Ga", 0.0, 0.0, 0.2299], ["Ga", 0.1667, 0.3333, 0.2299], ["Ga", 0.3333, 0.6667, 0.2299], ["Ga", 0.3333, 0.1667, 0.2299], ["Ga", 0.5, 0.5, 0.2299], ["Ga", 0.6667, 0.8333, 0.2299], ["Ga", 0.5, 0.0, 0.2299], ["Ga", 0.6667, 0.3333, 0.2299], ["Ga", 0.8333, 0.6667, 0.2299], ["Ga", 0.8333, 0.1667, 0.2299], ["N", 0.1667, 0.6667, 0.2441], ["N", 0.3333, 1.0, 0.2441], ["N", 0.1667, 0.1667, 0.2441], ["N", 0.3333, 0.5, 0.2441], ["N", 0.5, 0.8333, 0.2441], ["N", 0.5, 0.3333, 0.2441], ["N", 0.6667, 0.6667, 0.2441], ["N", 0.8333, 1.0, 0.2441], ["N", 0.6667, 0.1667, 0.2441], ["N", 0.8333, 0.5, 0.2441], ["N", 0.0, 0.8333, 0.2441], ["N", 1.0, 0.3333, 0.2441], ["H", 0.3333, 1.0, 0.2667], ["H", 0.1667, 0.1667, 0.2667], ["H", 0.3333, 0.5, 0.2667], ["H", 0.5, 0.8333, 0.2667], ["H", 0.6667, 0.6667, 0.2667], ["H", 0.6667, 0.1667, 0.2667], ["H", 0.8333, 0.5, 0.2667], ["H", 0.0, 0.8333, 0.2667], ["H", 1.0, 0.3333, 0.2667], ["N", 0.2214, 0.0529, 0.848], ["Zr", 0.8601, 0.014, 0.9355], ["O", 0.3032, 0.2214, 0.9032], ["N", 0.5595, 0.5325, 0.7223], ["O", 0.8487, 0.8728, 0.829], ["Zr", 0.6522, 0.7187, 0.8045], ["O", 0.1383, 0.7599, 0.7175], ["O", 0.5023, 0.0051, 0.9564], ["O", 0.3178, 0.666, 0.6627], ["Zr", 0.5304, 0.3606, 0.8071], ["O", 0.4684, 0.7138, 0.7798], ["N", 0.8545, 0.7273, 0.7165], ["Zr", 0.6157, 0.1377, 0.6837], ["O", 0.5341, 0.5174, 0.7818], ["Tb", 0.3124, 0.7379, 0.8077], ["N", 0.6126, 0.1211, 0.8895], ["N", 0.0836, 0.5816, 0.7866], ["Tb", 0.1498, 0.2004, 0.8693], ["Tb", 0.1787, 0.0202, 0.9327], ["O", 0.7117, 0.8581, 0.7168], ["O", 0.1494, 0.8251, 0.6648], ["O", 0.8272, 0.6991, 0.7774], ["Zr", 0.193, 0.0322, 0.8034], ["O", 0.2186, 0.3364, 0.6606], ["Tb", 0.4148, 0.3357, 0.6881], ["O", 0.7043, 0.6607, 0.9018], ["O", 0.4662, 0.9676, 0.6603], ["Zr", 0.308, 0.8053, 0.9311], ["O", 0.9898, 0.7345, 0.8596], ["Zr", 0.7291, 0.5393, 0.7463], ["O", 0.1932, 0.8594, 0.9591], ["N", 0.8944, 0.232, 0.78], ["Zr", 0.0886, 0.2413, 0.7516], ["N", 0.6876, 0.3588, 0.7769], ["Zr", 0.7122, 0.2111, 0.8061], ["N", 0.7452, 0.8981, 0.7771], ["O", 0.3996, 0.3341, 0.8432], ["Zr", 0.0335, 0.3975, 0.9295], ["O", 0.164, 0.8411, 0.8082], ["O", 0.7277, 0.9235, 0.8967], ["N", 0.8448, 0.187, 0.9526], ["Zr", 0.8339, 0.0223, 0.6856], ["O", 0.5671, 0.7284, 0.8434], ["Tb", 0.5589, 0.7216, 0.9281], ["O", 0.2174, 0.4043, 0.7774], ["Zr", 0.5739, 0.9294, 0.8686], ["O", 0.0443, 0.2215, 0.8309], ["Zr", 0.6774, 0.6817, 0.6885], ["Zr", 0.1061, 0.5867, 0.7435], ["Tb", 0.8604, 0.8306, 0.875], ["O", 0.3955, 0.5095, 0.902], ["O", 0.8717, 0.6554, 0.9605], ["N", 0.1489, 0.6051, 0.9167], ["Zr", 0.4294, 0.1692, 0.8757], ["O", 0.8405, 0.3827, 0.9134], ["N", 0.4278, 0.7789, 0.897], ["Tb", 0.175, 0.4639, 0.6865], ["O", 0.5234, 0.5123, 0.9568], ["O", 0.75, 0.1177, 0.7193], ["Zr", 0.8787, 0.8833, 0.7484], ["O", 0.688, 0.5554, 0.8288], ["O", 0.382, 0.707, 0.9587], ["O", 0.106, 0.353, 0.894], ["N", 0.8915, 0.507, 0.7274], ["N", 0.7143, 0.8659, 0.9589], ["Zr", 0.3215, 0.8136, 0.6915], ["Zr", 0.3927, 0.5314, 0.749], ["O", 0.3068, 0.1419, 0.6613], ["Zr", 0.2636, 0.5774, 0.8842], ["O", 0.3756, 0.1752, 0.7854], ["O", 0.6524, 0.3208, 0.96], ["O", 0.524, 0.5272, 0.6612], ["O", 0.5641, 0.0608, 0.7757], ["O", 0.3146, 0.1437, 0.722], ["Tb", 0.9216, 0.623, 0.8157], ["O", 0.0107, 0.5137, 0.6654], ["Tb", 0.5481, 0.5235, 0.868], ["O", 0.8182, 0.6511, 0.6608], ["Tb", 0.7285, 0.511, 0.9317], ["N", 0.4556, 0.9788, 0.718], ["O", 0.6918, 0.8422, 0.6611], ["Zr", 0.7456, 0.3248, 0.873], ["N", 0.2088, 0.5734, 0.8409], ["Zr", 0.8157, 0.2992, 0.742], ["O", 0.3982, 0.8991, 0.8429], ["O", 0.3292, 0.199, 0.9604], ["Tb", 0.1469, 0.0074, 0.6904], ["Zr", 0.4642, 0.134, 0.7456], ["O", 0.0277, 0.3713, 0.7283], ["O", 0.0103, 0.0166, 0.8998], ["Zr", 0.6594, 0.1706, 0.9361], ["Zr", 0.8836, 0.0517, 0.8078], ["O", 0.0156, 0.019, 0.9607], ["O", 0.9867, 0.0092, 0.6614], ["N", 0.1738, 0.3683, 0.9564], ["N", 0.7911, 0.1514, 0.6626], ["Zr", 0.3379, 0.3652, 0.9375], ["O", 0.718, 0.0552, 0.8314], ["N", 0.3124, 0.6473, 0.7252], ["N", 0.5994, 0.3673, 0.8891], ["N", 0.0435, 0.0528, 0.7782], ["Zr", 0.9578, 0.644, 0.6899], ["Zr", 0.2035, 0.8636, 0.8604], ["O", 0.6231, 0.2717, 0.7205], ["O", 0.5764, 0.2308, 0.8358], ["O", 0.9929, 0.0651, 0.7196], ["O", 0.2595, 0.36, 0.7219], ["Zr", 0.056, 0.4109, 0.815], ["Tb", 0.579, 0.9042, 0.7473], ["N", 0.8731, 0.3927, 0.8331], ["O", 0.6091, 0.2946, 0.6621], ["N", 0.2964, 0.9596, 0.8991]]}, "structure_after_r2scan": {"lattice_angstrom": [[9.567, 5.524, 0.0], [-9.567, 5.524, 0.0], [0.0, 0.0, 45.179]], "sites_fractional": [["Ga", 0.9968, 0.4961, 0.6231], ["Ga", 0.1617, 0.829, 0.6224], ["Ga", 0.9944, 0.9981, 0.6201], ["Ga", 0.1711, 0.3275, 0.6207], ["Ga", 0.33, 0.6635, 0.6214], ["Ga", 0.3266, 0.1586, 0.6208], ["Ga", 0.4989, 0.5016, 0.6202], ["Ga", 0.6666, 0.8322, 0.6199], ["Ga", 0.4925, 0.9912, 0.6194], ["Ga", 0.6549, 0.3254, 0.6222], ["Ga", 0.8278, 0.6605, 0.6198], ["Ga", 0.8256, 0.164, 0.6221], ["N", 0.1619, 0.6636, 0.6076], ["N", 0.3265, 0.9927, 0.6066], ["N", 0.1624, 0.1601, 0.6058], ["N", 0.3319, 0.4998, 0.6064], ["N", 0.4974, 0.8271, 0.6066], ["N", 0.4921, 0.3301, 0.607], ["N", 0.6659, 0.6657, 0.6058], ["N", 0.8302, 0.0002, 0.6061], ["N", 0.6585, 0.162, 0.6064], ["N", 0.8278, 0.4913, 0.6081], ["N", 0.9963, 0.8298, 0.6076], ["N", 0.0001, 0.3306, 0.6088], ["Ga", 0.1659, 0.6664, 0.5642], ["Ga", 0.3321, 0.999, 0.5636], ["Ga", 0.1663, 0.1661, 0.5632], ["Ga", 0.3334, 0.5004, 0.5636], ["Ga", 0.4997, 0.8323, 0.5635], ["Ga", 0.4991, 0.3329, 0.5639], ["Ga", 0.6666, 0.6667, 0.5631], ["Ga", 0.8331, 0.0006, 0.5634], ["Ga", 0.6659, 0.1664, 0.5637], ["Ga", 0.8327, 0.4981, 0.5642], ["Ga", 0.0002, 0.8333, 0.5639], ["Ga", 0.0001, 0.3331, 0.5647], ["N", 0.0, 0.5, 0.5494], ["N", 0.1667, 0.8333, 0.5494], ["N", 0.0, 0.0, 0.5494], ["N", 0.1667, 0.3333, 0.5494], ["N", 0.3333, 0.6667, 0.5494], ["N", 0.3333, 0.1667, 0.5494], ["N", 0.5, 0.5, 0.5494], ["N", 0.6667, 0.8333, 0.5494], ["N", 0.5, 0.0, 0.5494], ["N", 0.6667, 0.3333, 0.5494], ["N", 0.8333, 0.6667, 0.5494], ["N", 0.8333, 0.1667, 0.5494], ["Ga", 0.0, 0.5, 0.5061], ["Ga", 0.1667, 0.8333, 0.5061], ["Ga", 0.0, 0.0, 0.5061], ["Ga", 0.1667, 0.3333, 0.5061], ["Ga", 0.3333, 0.6667, 0.5061], ["Ga", 0.3333, 0.1667, 0.5061], ["Ga", 0.5, 0.5, 0.5061], ["Ga", 0.6667, 0.8333, 0.5061], ["Ga", 0.5, 0.0, 0.5061], ["Ga", 0.6667, 0.3333, 0.5061], ["Ga", 0.8333, 0.6667, 0.5061], ["Ga", 0.8333, 0.1667, 0.5061], ["N", 0.1667, 0.6667, 0.4919], ["N", 0.3333, 1.0, 0.4919], ["N", 0.1667, 0.1667, 0.4919], ["N", 0.3333, 0.5, 0.4919], ["N", 0.5, 0.8333, 0.4919], ["N", 0.5, 0.3333, 0.4919], ["N", 0.6667, 0.6667, 0.4919], ["N", 0.8333, 1.0, 0.4919], ["N", 0.6667, 0.1667, 0.4919], ["N", 0.8333, 0.5, 0.4919], ["N", 0.0, 0.8333, 0.4919], ["N", 1.0, 0.3333, 0.4919], ["Ga", 0.1667, 0.6667, 0.4486], ["Ga", 0.3333, 1.0, 0.4486], ["Ga", 0.1667, 0.1667, 0.4486], ["Ga", 0.3333, 0.5, 0.4486], ["Ga", 0.5, 0.8333, 0.4486], ["Ga", 0.5, 0.3333, 0.4486], ["Ga", 0.6667, 0.6667, 0.4486], ["Ga", 0.8333, 1.0, 0.4486], ["Ga", 0.6667, 0.1667, 0.4486], ["Ga", 0.8333, 0.5, 0.4486], ["Ga", 0.0, 0.8333, 0.4486], ["Ga", 1.0, 0.3333, 0.4486], ["N", 0.0, 0.5, 0.4344], ["N", 0.1667, 0.8333, 0.4344], ["N", 0.0, 0.0, 0.4344], ["N", 0.1667, 0.3333, 0.4344], ["N", 0.3333, 0.6667, 0.4344], ["N", 0.3333, 0.1667, 0.4344], ["N", 0.5, 0.5, 0.4344], ["N", 0.6667, 0.8333, 0.4344], ["N", 0.5, 0.0, 0.4344], ["N", 0.6667, 0.3333, 0.4344], ["N", 0.8333, 0.6667, 0.4344], ["N", 0.8333, 0.1667, 0.4344], ["Ga", 0.0, 0.5, 0.3911], ["Ga", 0.1667, 0.8333, 0.3911], ["Ga", 0.0, 0.0, 0.3911], ["Ga", 0.1667, 0.3333, 0.3911], ["Ga", 0.3333, 0.6667, 0.3911], ["Ga", 0.3333, 0.1667, 0.3911], ["Ga", 0.5, 0.5, 0.3911], ["Ga", 0.6667, 0.8333, 0.3911], ["Ga", 0.5, 0.0, 0.3911], ["Ga", 0.6667, 0.3333, 0.3911], ["Ga", 0.8333, 0.6667, 0.3911], ["Ga", 0.8333, 0.1667, 0.3911], ["N", 0.1667, 0.6667, 0.3769], ["N", 0.3333, 1.0, 0.3769], ["N", 0.1667, 0.1667, 0.3769], ["N", 0.3333, 0.5, 0.3769], ["N", 0.5, 0.8333, 0.3769], ["N", 0.5, 0.3333, 0.3769], ["N", 0.6667, 0.6667, 0.3769], ["N", 0.8333, 1.0, 0.3769], ["N", 0.6667, 0.1667, 0.3769], ["N", 0.8333, 0.5, 0.3769], ["N", 0.0, 0.8333, 0.3769], ["N", 1.0, 0.3333, 0.3769], ["H", 0.3333, 1.0, 0.3543], ["H", 0.1667, 0.1667, 0.3543], ["H", 0.3333, 0.5, 0.3543], ["H", 0.5, 0.8333, 0.3543], ["H", 0.6667, 0.6667, 0.3543], ["H", 0.6667, 0.1667, 0.3543], ["H", 0.8333, 0.5, 0.3543], ["H", 0.0, 0.8333, 0.3543], ["H", 1.0, 0.3333, 0.3543], ["Ga", 0.0019, 0.505, 0.0076], ["Ga", 0.1694, 0.8385, 0.9997], ["Ga", 0.0036, 0.0052, 0.0015], ["Ga", 0.1701, 0.3381, 0.998], ["Ga", 0.3444, 0.6714, 0.9989], ["Ga", 0.3354, 0.1719, 0.0011], ["Ga", 0.5092, 0.5064, 0.9996], ["Ga", 0.6754, 0.8404, 0.9992], ["Ga", 0.5007, 0.9991, 0.9987], ["Ga", 0.6659, 0.3321, 0.0011], ["Ga", 0.8414, 0.6729, 0.9989], ["Ga", 0.836, 0.1685, 0.9969], ["N", 0.1733, 0.6711, 0.0133], ["N", 0.3376, 0.0047, 0.014], ["N", 0.1695, 0.1736, 0.0149], ["N", 0.3396, 0.5036, 0.0135], ["N", 0.5062, 0.838, 0.0144], ["N", 0.5035, 0.3381, 0.0146], ["N", 0.6737, 0.671, 0.0138], ["N", 0.8391, 0.0088, 0.0149], ["N", 0.6694, 0.1663, 0.0133], ["N", 0.8327, 0.5, 0.0151], ["N", 0.005, 0.838, 0.0146], ["N", 0.0014, 0.3358, 0.0134], ["Ga", 0.17, 0.6694, 0.0578], ["Ga", 0.3347, 0.0011, 0.0571], ["Ga", 0.1669, 0.1677, 0.0575], ["Ga", 0.3343, 0.5003, 0.0567], ["Ga", 0.5016, 0.8346, 0.0571], ["Ga", 0.5, 0.3343, 0.0576], ["Ga", 0.6674, 0.6675, 0.0569], ["Ga", 0.8337, 0.0012, 0.0573], ["Ga", 0.6671, 0.1656, 0.0567], ["Ga", 0.8313, 0.5001, 0.0584], ["Ga", 0.0004, 0.834, 0.0574], ["Ga", 0.9998, 0.3308, 0.0575], ["N", 0.0, 0.5, 0.0717], ["N", 0.1667, 0.8333, 0.0717], ["N", 0.0, 0.0, 0.0717], ["N", 0.1667, 0.3333, 0.0717], ["N", 0.3333, 0.6667, 0.0717], ["N", 0.3333, 0.1667, 0.0717], ["N", 0.5, 0.5, 0.0717], ["N", 0.6667, 0.8333, 0.0717], ["N", 0.5, 0.0, 0.0717], ["N", 0.6667, 0.3333, 0.0717], ["N", 0.8333, 0.6667, 0.0717], ["N", 0.8333, 0.1667, 0.0717], ["Ga", 0.0, 0.5, 0.115], ["Ga", 0.1667, 0.8333, 0.115], ["Ga", 0.0, 0.0, 0.115], ["Ga", 0.1667, 0.3333, 0.115], ["Ga", 0.3333, 0.6667, 0.115], ["Ga", 0.3333, 0.1667, 0.115], ["Ga", 0.5, 0.5, 0.115], ["Ga", 0.6667, 0.8333, 0.115], ["Ga", 0.5, 0.0, 0.115], ["Ga", 0.6667, 0.3333, 0.115], ["Ga", 0.8333, 0.6667, 0.115], ["Ga", 0.8333, 0.1667, 0.115], ["N", 0.1667, 0.6667, 0.1291], ["N", 0.3333, 1.0, 0.1291], ["N", 0.1667, 0.1667, 0.1291], ["N", 0.3333, 0.5, 0.1291], ["N", 0.5, 0.8333, 0.1291], ["N", 0.5, 0.3333, 0.1291], ["N", 0.6667, 0.6667, 0.1291], ["N", 0.8333, 1.0, 0.1291], ["N", 0.6667, 0.1667, 0.1291], ["N", 0.8333, 0.5, 0.1291], ["N", 0.0, 0.8333, 0.1291], ["N", 1.0, 0.3333, 0.1291], ["Ga", 0.1667, 0.6667, 0.1725], ["Ga", 0.3333, 1.0, 0.1725], ["Ga", 0.1667, 0.1667, 0.1725], ["Ga", 0.3333, 0.5, 0.1725], ["Ga", 0.5, 0.8333, 0.1725], ["Ga", 0.5, 0.3333, 0.1725], ["Ga", 0.6667, 0.6667, 0.1725], ["Ga", 0.8333, 1.0, 0.1725], ["Ga", 0.6667, 0.1667, 0.1725], ["Ga", 0.8333, 0.5, 0.1725], ["Ga", 0.0, 0.8333, 0.1725], ["Ga", 1.0, 0.3333, 0.1725], ["N", 0.0, 0.5, 0.1866], ["N", 0.1667, 0.8333, 0.1866], ["N", 0.0, 0.0, 0.1866], ["N", 0.1667, 0.3333, 0.1866], ["N", 0.3333, 0.6667, 0.1866], ["N", 0.3333, 0.1667, 0.1866], ["N", 0.5, 0.5, 0.1866], ["N", 0.6667, 0.8333, 0.1866], ["N", 0.5, 0.0, 0.1866], ["N", 0.6667, 0.3333, 0.1866], ["N", 0.8333, 0.6667, 0.1866], ["N", 0.8333, 0.1667, 0.1866], ["Ga", 0.0, 0.5, 0.2299], ["Ga", 0.1667, 0.8333, 0.2299], ["Ga", 0.0, 0.0, 0.2299], ["Ga", 0.1667, 0.3333, 0.2299], ["Ga", 0.3333, 0.6667, 0.2299], ["Ga", 0.3333, 0.1667, 0.2299], ["Ga", 0.5, 0.5, 0.2299], ["Ga", 0.6667, 0.8333, 0.2299], ["Ga", 0.5, 0.0, 0.2299], ["Ga", 0.6667, 0.3333, 0.2299], ["Ga", 0.8333, 0.6667, 0.2299], ["Ga", 0.8333, 0.1667, 0.2299], ["N", 0.1667, 0.6667, 0.2441], ["N", 0.3333, 1.0, 0.2441], ["N", 0.1667, 0.1667, 0.2441], ["N", 0.3333, 0.5, 0.2441], ["N", 0.5, 0.8333, 0.2441], ["N", 0.5, 0.3333, 0.2441], ["N", 0.6667, 0.6667, 0.2441], ["N", 0.8333, 1.0, 0.2441], ["N", 0.6667, 0.1667, 0.2441], ["N", 0.8333, 0.5, 0.2441], ["N", 0.0, 0.8333, 0.2441], ["N", 1.0, 0.3333, 0.2441], ["H", 0.3333, 1.0, 0.2667], ["H", 0.1667, 0.1667, 0.2667], ["H", 0.3333, 0.5, 0.2667], ["H", 0.5, 0.8333, 0.2667], ["H", 0.6667, 0.6667, 0.2667], ["H", 0.6667, 0.1667, 0.2667], ["H", 0.8333, 0.5, 0.2667], ["H", 0.0, 0.8333, 0.2667], ["H", 1.0, 0.3333, 0.2667], ["N", 0.2159, 0.0423, 0.8481], ["Zr", 0.8557, 0.0076, 0.9355], ["O", 0.2999, 0.2106, 0.9037], ["N", 0.5533, 0.5231, 0.7218], ["O", 0.8499, 0.8619, 0.8276], ["Zr", 0.6481, 0.706, 0.8038], ["O", 0.1314, 0.7455, 0.7175], ["O", 0.5021, 0.0027, 0.9571], ["O", 0.3141, 0.6584, 0.6625], ["Zr", 0.5213, 0.3461, 0.8072], ["O", 0.4642, 0.6982, 0.7803], ["N", 0.8463, 0.7128, 0.7168], ["Zr", 0.6109, 0.1311, 0.6836], ["O", 0.5297, 0.5017, 0.7808], ["Tb", 0.3063, 0.7216, 0.808], ["N", 0.6059, 0.1108, 0.8896], ["N", 0.0789, 0.5695, 0.7871], ["Tb", 0.1502, 0.197, 0.8685], ["Tb", 0.1728, 0.0121, 0.9324], ["O", 0.707, 0.8483, 0.7165], ["O", 0.1478, 0.8188, 0.665], ["O", 0.8169, 0.6853, 0.7773], ["Zr", 0.1823, 0.0178, 0.8034], ["O", 0.2185, 0.3316, 0.6602], ["Tb", 0.409, 0.329, 0.6877], ["O", 0.6981, 0.6515, 0.9018], ["O", 0.4652, 0.9608, 0.6601], ["Zr", 0.302, 0.7959, 0.9309], ["O", 0.9822, 0.7224, 0.8606], ["Zr", 0.7174, 0.5242, 0.7463], ["O", 0.1916, 0.8536, 0.9595], ["N", 0.882, 0.2189, 0.7805], ["Zr", 0.0886, 0.2296, 0.7503], ["N", 0.6725, 0.3375, 0.7764], ["Zr", 0.7001, 0.1937, 0.8057], ["N", 0.7378, 0.8859, 0.7766], ["O", 0.3906, 0.3205, 0.8437], ["Zr", 0.0281, 0.3877, 0.9297], ["O", 0.1535, 0.8268, 0.809], ["O", 0.7201, 0.9149, 0.8973], ["N", 0.8415, 0.1814, 0.9529], ["Zr", 0.83, 0.0139, 0.6853], ["O", 0.5728, 0.7229, 0.8438], ["Tb", 0.5542, 0.7121, 0.9282], ["O", 0.2135, 0.3896, 0.7768], ["Zr", 0.5686, 0.9195, 0.8685], ["O", 0.0369, 0.2076, 0.8302], ["Zr", 0.6737, 0.6737, 0.6883], ["Zr", 0.0994, 0.5734, 0.7439], ["Tb", 0.8528, 0.8239, 0.8744], ["O", 0.3857, 0.4959, 0.9018], ["O", 0.8712, 0.6521, 0.9608], ["N", 0.1431, 0.5967, 0.9175], ["Zr", 0.4236, 0.1584, 0.8757], ["O", 0.8356, 0.3726, 0.913], ["N", 0.4209, 0.7662, 0.8971], ["Tb", 0.1686, 0.4561, 0.6862], ["O", 0.52, 0.5054, 0.957], ["O", 0.7409, 0.1041, 0.7191], ["Zr", 0.8709, 0.8712, 0.7479], ["O", 0.6797, 0.5408, 0.8283], ["O", 0.3794, 0.7015, 0.9591], ["O", 0.0959, 0.3419, 0.8942], ["N", 0.8846, 0.4941, 0.7279], ["N", 0.7102, 0.8608, 0.9591], ["Zr", 0.3157, 0.8047, 0.6916], ["Zr", 0.3873, 0.5199, 0.7489], ["O", 0.3038, 0.1333, 0.6611], ["Zr", 0.257, 0.5673, 0.8844], ["O", 0.3656, 0.161, 0.786], ["O", 0.6515, 0.317, 0.9602], ["O", 0.5221, 0.5217, 0.6607], ["O", 0.5498, 0.0423, 0.7762], ["O", 0.3071, 0.1361, 0.7232], ["Tb", 0.9155, 0.6139, 0.8159], ["O", 0.0062, 0.5069, 0.6651], ["Tb", 0.5424, 0.5142, 0.8676], ["O", 0.8174, 0.6466, 0.6608], ["Tb", 0.7309, 0.5059, 0.9309], ["N", 0.4467, 0.9706, 0.7179], ["O", 0.6889, 0.8357, 0.6608], ["Zr", 0.7394, 0.3128, 0.8723], ["N", 0.2036, 0.5531, 0.8409], ["Zr", 0.8091, 0.2853, 0.7419], ["O", 0.3888, 0.8811, 0.8436], ["O", 0.3254, 0.1911, 0.9608], ["Tb", 0.1434, 0.9985, 0.6907], ["Zr", 0.4589, 0.1268, 0.7461], ["O", 0.0219, 0.3583, 0.7287], ["O", 0.0053, 0.0103, 0.8996], ["Zr", 0.656, 0.1655, 0.936], ["Zr", 0.8768, 0.0396, 0.8069], ["O", 0.0106, 0.0154, 0.961], ["O", 0.9852, 0.005, 0.6612], ["N", 0.172, 0.3606, 0.9565], ["N", 0.7907, 0.148, 0.663], ["Zr", 0.3359, 0.3565, 0.9376], ["O", 0.7116, 0.0424, 0.8319], ["N", 0.3086, 0.6394, 0.7256], ["N", 0.5943, 0.3568, 0.8891], ["N", 0.0364, 0.0413, 0.7772], ["Zr", 0.9516, 0.6332, 0.6907], ["Zr", 0.195, 0.8527, 0.8603], ["O", 0.6172, 0.2622, 0.7201], ["O", 0.5686, 0.2177, 0.8363], ["O", 0.9875, 0.0534, 0.7191], ["O", 0.2556, 0.3519, 0.7209], ["Zr", 0.0449, 0.3954, 0.8149], ["Tb", 0.5669, 0.8885, 0.7471], ["N", 0.8645, 0.3804, 0.8324], ["O", 0.6064, 0.2879, 0.6618], ["N", 0.2905, 0.9478, 0.8992]]}, "definitions": "The barrier for holes is the channel's valence edge less the insulator's, and that for electrons is the insulator's conduction edge less the channel's. By our own rule, the glass's valence edge passes over one filled level for every 20 anions, which in oxides usually puts it 0.2 to 0.7 eV under the highest, and with nitrogen can put it further. Its conduction edge passes over up to as many empty levels that are spread over fewer than ten atoms.", "run_times": ["r²SCAN and HSE06 on the channel's crystal in our DFT code (4 atoms): 11 s on 16 vCPUs (Intel Xeon).", "melt, quench and vibrations of the glass with PET-MAD, 6 runs (104 atoms): 950 to 2,452 s each on 4 vCPUs (AMD EPYC, Intel Xeon).", "r²SCAN relaxation of the glass in our DFT code, 6 runs (104 atoms): 318 to 1,176 s each on 16 vCPUs (Intel Xeon).", "levels of the glass in our DFT code, once with HSE06 and twice with dielectric-dependent PBE0, 6 runs (104 atoms): 382 to 788 s each on 16 vCPUs (Intel Xeon).", "melt and quench of the insulator on the channel with PET-MAD, 10 runs (280 atoms): 781 to 2,419 s each on 16 vCPUs (AMD EPYC, Intel Xeon).", "r²SCAN relaxation of the stack in our DFT code, 10 runs (370 atoms): 454 to 1,360 s each on 16 vCPUs (Intel Xeon)."]}